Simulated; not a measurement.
{"formula": "Na2SrSn3O8", "space_group": "R3m", "property": "refractive index and optical absorption", "method": {"name": "r²SCAN by independent particles, moved to HSE06's gap, without excitons, local fields, phonons or spin–orbit coupling", "program": "dft", "known_error": "In our tests on 54 crystals with direct gaps over 1.2 eV, it missed the refractive index measured below the gap by 3% on average, while Abbe numbers were about a quarter too high, and absorption near the edge was often only half the measured."}, "notes": ["The onsets share the error of HSE06's gap. In our tests on 31 oxides and halides of Zn, Cd, Ga, In, Ge, Sn or Sb, HSE06's gap was nearly always narrower than the measured one, by 0.55 eV on average.", "The remaining notes are on the crystal's structure and ground state.", "The gap of an oxide of Zn, Cd, In or tetravalent Sn in r²SCAN is often half the real one."], "values": {"refractive_index_at_long_wavelengths": 1.78, "electronic_permittivity": 3.18, "refractive_index_at_589_nm": 1.81, "refractive_index_at_589_nm_by_polarisation": {"across c": 1.84, "along c": 1.77}, "birefringence_at_long_wavelengths": 0.065, "birefringence_at_589_nm": 0.07, "abbe_number": 33, "onset_of_direct_absorption_at_1_per_μm_eV": 4.07, "onset_above_band_gap_eV": 0.52, "onset_of_direct_absorption_at_10_per_μm_eV": 5.11, "direct_absorption_at_589_nm_per_μm": 0, "efficiency_of_an_ideal_solar_cell_0.5_μm_thick_by_direct_absorption_percent": 0.2}, "structure": {"cell": {"a": 6.423, "c": 16.91}, "sites": [["Na", "3a", 0, 0, 0], ["Na", "3a", 0, 0, 0.3805], ["Sr", "3a", 0, 0, 0.6227], ["Sn", "9b", 0.1681, 0.8319, 0.832], ["O", "3a", 0, 0, 0.2352], ["O", "3a", 0, 0, 0.7659], ["O", "9b", 0.1498, 0.8502, 0.1024], ["O", "9b", 0.1877, 0.8123, 0.5628]], "relaxed_in": "r²SCAN", "starting_structure": "a calculated one from the Alexandria database"}, "ground_state": {"method": "r²SCAN", "program": "dft", "energy_above_hull_meV_per_atom": 80, "magnetic_order": "none"}, "notes_on_the_results": {"notes": ["Every transition is moved up by 1.10 eV, which makes the least direct gap 3.66 eV, as in HSE06. The band gap in HSE06 is 3.55 eV, and without phonons nothing is absorbed between the two.", "The transition across r²SCAN's least direct gap, at Γ, is weak: its Kane energy 2|p|²/m is 0.36 eV, as a mean over polarisations (0.55 across c and 0.00 along c). That is summed over the 2 transitions within about 0.03 eV of the lowest. The first transition at that point whose mean Kane energy is 1 eV or more lies 0.44 eV higher.", "Direct absorption that is under 1 per μm, but can still matter in a thick piece, begins at the least direct gap of 3.66 eV.", "Some polarisation reaches 1 per μm at 3.88 eV, and at 4.30 eV all of them do, a spread of 0.41 eV. By axis, it is first reached at 3.88 eV across c and 4.30 eV along c.", "Up to 11 eV, the mean ε₂, smoothed by 0.1 eV, has peaks of 3.0 at 8.0 eV, 3.3 at 9.0 eV and 3.6 at 10.0 eV."]}, "run_times": {"this_property": ["HSE06 single point with band energies (14 atoms, 4×4×4 k-mesh, bands at 1 k-point): 32 s on 16 vCPUs (Intel Xeon).", "r²SCAN single point with independent-particle optics (14 atoms, 108 k-points, 108 bands, k·p interpolation between the k-points): 27 s on 4 vCPUs (Intel Xeon).", "r²SCAN single point with independent-particle optics (14 atoms, 108 k-points, 1 k-point for the optics, 28 empty bands): 20 s on 4 vCPUs (Intel Xeon).", "Together these used 12 vCPU-minutes."]}}